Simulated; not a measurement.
{"formula": "Sr3AgBiO6", "space_group": "R-3c", "property": "relaxed structure and formation energy", "method": {"name": "r²SCAN", "program": "dft", "known_error": "On oxides and halides in our tests, it missed measured formation enthalpies by 0.07 eV per atom and volumes by 1% on average. Its competing phases and elements may have used any of our builds. Put on one zero, their energies agreed within 0.13 meV per atom in nine of ten, but about one magnetic run in fifty ended in another state."}, "notes": ["A learned potential took the relaxation's first steps, and DFT finished it. No distortion of lower symmetry was looked for, except any that an order of spins or orbitals brings, so the crystal may be unstable against one.", "The values with spin–orbit coupling rest on a further run, with no atom moved. All the others leave it out. In our tests on four compounds of Pb, formation energies lay 0.12 eV per atom below measured enthalpies on average without the coupling, and 0.03 below with it.", "The hull is built from a list of measured and predicted phases of these elements, in the same method. Most of those were relaxed by a learned potential and then loosely by DFT, which in a few left the potential's cell as it was.", "In our tests the cohesive energies of 22 transition metals missed by 0.4 eV per atom on average, and a compound carries its elements' errors in proportion.", "Without spin–orbit coupling, which lowers free atoms of Tl, Pb, Bi and Po, the cohesive energy is too high.", "Our list of phases has no other structure of this formula, so none was compared.", "r²SCAN puts Cu's and Ag's filled d levels too high, so such a compound's gap is typically 0.8 to 1.5 eV too narrow, and can close."], "structure": {"cell": {"a": 9.912, "c": 12.046}, "sites": [["Ag", "6a", 0, 0, 0.25], ["Sr", "18e", 0.3471, 0, 0.25], ["Bi", "6b", 0, 0, 0], ["O", "36f", 0.0297, 0.1893, 0.4013]], "relaxed_in": "r²SCAN", "before_relaxation": {"source": "a guess, made by putting other elements into another crystal's structure, and relaxing or resizing it with learned potentials", "space_group": "R-3c", "cell": {"a": 9.918, "c": 12.03}, "sites": [["Ag", "6a", 0, 0, 0.25], ["Sr", "18e", 0.3492, 0, 0.25], ["Bi", "6b", 0, 0, 0], ["O", "36f", 0.0289, 0.1884, 0.4004]]}}, "values": {"formation_energy_eV_per_atom": -2.077, "energy_above_hull_meV_per_atom": 3, "cohesive_energy_eV_per_atom": 4.58, "band_gap_eV": 1.56, "gap_is_direct": false, "least_direct_gap_eV": 1.76, "density_g_per_cm3": 6.57, "volume_Å3_per_atom": 15.53, "magnetic_order": "none", "formation_energy_with_spin_orbit_eV_per_atom": -2.036, "band_gap_with_spin_orbit_eV": 1.54, "least_direct_gap_with_spin_orbit_eV": 1.72, "dimensions_of_bonding": 3, "is_polar": false, "nearest_neighbours_Å": {"Bi–O": 2.11, "Sr–O": 2.51, "Ag–O": 2.53}, "neighbours": {"Ag": "6 O at 2.53 Å [distorted AgO₆ trigonal prism]", "Sr": "8 O (6 at 2.51 to 2.66 and 2 at 3.00 Å)", "Bi": "6 O at 2.11 Å [BiO₆ octahedron]", "O": "1 Bi at 2.11 Å, 4 Sr (3 at 2.51 to 2.66 and 1 at 3.00 Å) and 1 Ag at 2.53 Å"}, "shortest_distances_of_other_pairs_Å": {"Ag–Bi": 3.01, "Sr–Bi": 3.39, "Ag–Sr": 3.44, "Sr–Sr": 3.81}, "lowest_mixture_of_other_formulas": [{"formula": "Sr6Bi2O11", "space_group": "P1", "share_of_atoms": 0.432, "formation_energy_eV_per_atom": -2.376, "structure_is_by_analogy": true}, {"formula": "Sr4Bi2O9", "space_group": "P2_1/c", "share_of_atoms": 0.341, "formation_energy_eV_per_atom": -2.206, "structure_is_by_analogy": true}, {"formula": "SrAgO2", "space_group": "P4/mmm", "share_of_atoms": 0.182, "formation_energy_eV_per_atom": -1.663, "structure_is_from": "the Materials Project"}, {"formula": "Ag", "share_of_atoms": 0.045}], "energy_above_that_mixture_meV_per_atom": 3}, "notes_on_the_results": {"notes": ["Through its 6 O, Ag shares faces with 2 Bi, edges with 9 Sr, and corners with 6 Sr. Through its 8 O, Sr shares faces with 4 Sr and 2 Bi, edges with 3 Ag and 4 Sr, and corners with 2 Ag, 4 Sr and 2 Bi. Through its 6 O, Bi shares faces with 2 Ag and 6 Sr, and corners with 6 Sr.", "The formation energy is relative to fcc Ag, fcc Sr (ferromagnetic in r²SCAN, unlike the real metal; the moments lower that metal by about 8 meV per Sr atom), rhombohedral Bi and O₂ molecules.", "The relaxed crystal is itself among the listed phases, one built by analogy with a form of LiSr₃BiO₆.", "No moments survive from a start with parallel spins.", "The band gap is indirect, from a point near k = (0.07, 0, 0.81) to Γ. The least direct gap lies at Γ. Here k is in the reciprocal axes of the conventional cell."]}, "run_times": {"relaxation_and_ground_state": ["The learned potential PET-MAD, first guess at the structure, which DFT may not use (22 atoms): 13 s on 4 vCPUs (AMD EPYC).", "r²SCAN single point, 3 runs (22 atoms): from 10 s (3×3×3 k-mesh) to 25 s (108 k-points) on 4 vCPUs (AMD EPYC), summing to 60 s.", "r²SCAN relaxation (22 atoms, 32 k-points, 5 steps): 21 s on 4 vCPUs (AMD EPYC).", "r²SCAN single point with band energies (22 atoms, 32 k-points, bands at 43 k-points): 10 s on 16 vCPUs (AMD EPYC).", "r²SCAN single point with band energies (22 atoms, 32 k-points, bands at 10 k-points): 16 s on 4 vCPUs (AMD EPYC).", "r²SCAN+SOC single point with band energies (22 atoms, 3×3×3 k-mesh, bands at 10 k-points): 16 s on 16 vCPUs (AMD EPYC).", "Together these used 14 vCPU-minutes."]}}